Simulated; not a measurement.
{"formula": "RbNaCeF6", "space_group": "P-31c", "property": "effective masses", "method": {"name": "r²SCAN without spin–orbit coupling or phonons, as the bare bands' conductivity masses, averaged over each edge's carriers at 300 K", "program": "The DFT code and BoltzTraP2 26.3.1"}, "notes": ["A carrier's mass is the harmonic mean over directions.", "The distance to the next band is the least at one k-point, among the states within 0.1 eV of the edge.", "A density-of-states mass gives the effective density of states at 300 K, and can lie under the conductivity mass where a band isn't parabolic.", "Values are capped at 50 mₑ. A heavier mass is only rough, and the interpolation's noise can make it far too light.", "Coordinates of k are in the reciprocal axes of the conventional cell.", "The remaining notes are on the crystal's structure and ground state.", "The gap of a halide in r²SCAN is typically 25 to 35% too narrow, by our tests."], "caution": "Some of these results are doubtful; see the notes after them.", "structure": {"cell": {"a": 6.037, "c": 11.594}, "sites": [["Rb", "2b", 0, 0, 0], ["Na", "2c", "1/3", "2/3", 0.25], ["Ce", "2d", "2/3", "1/3", 0.25], ["F", "12i", 0.0169, 0.3807, 0.6493]], "relaxed_in": "r²SCAN", "starting_structure": "a calculated one from the Alexandria database"}, "values": {"electron_mass_mₑ": "over 50", "electron_masses_by_direction_mₑ": {"in the ab plane": "over 50", "along c": "over 50"}, "electron_density_of_states_mass_mₑ": "over 50", "conduction_bottom_at": "Γ", "distance_to_the_next_conduction_band_eV": 0.0, "hole_mass_mₑ": 24, "hole_masses_by_direction_mₑ": {"in the ab plane": 20, "along c": 42}, "hole_density_of_states_mass_mₑ": 18, "effective_density_of_valence_states_at_300_K_per_cm3": 1.9e+21, "valence_top_at": "near k = (0.34, 0.32, 0.11)", "distance_to_the_next_valence_band_eV": 0.0}, "ground_state": {"method": "r²SCAN", "program": "dft", "energy_above_hull_meV_per_atom": 65, "magnetic_order": "none"}, "notes_on_the_results": {"notes": ["The conduction band comes within 0.02 eV of its bottom at a point near k = (0.34, 0.32, 0.11) too.", "Electrons, whose edge lies at Γ: 36000 mₑ in the ab plane and 97000 along c, with a harmonic mean of 46000. Their band comes within 0.02 eV of that edge at a point near k = (0.34, 0.32, 0.11), where the gap counts as direct. Their density-of-states mass, with all bands and valleys, is 54 mₑ. Two bands meet at the edge, to within 5 meV.", "The conduction band may be cerium's 4f, which r²SCAN misplaces.", "The interpolation failed our checks on a uniform k-mesh of 196 points, so these masses are from one of 500, with any finer points near the band edges."], "on_the_method": {"known_error": "We have no test on bands as narrow as its electrons' and holes', whose masses depend strongly on the functional, and whose real carriers often hop as small polarons."}}, "run_times": {"this_property": ["r²SCAN single point with band energies, 3 runs (18 atoms, 32 k-points): from 11 s (bands at 1 k-point) to 15 s (bands at 28 k-points) on 4 vCPUs (Intel Xeon), summing to 38 s.", "r²SCAN single point with band energies, 7 runs (18 atoms, 32 k-points): from 9 s (bands at 58 k-points) to 75 s (bands at 320 k-points) on 16 vCPUs, summing to 3.1 min.", "BoltzTraP2, band interpolation and Boltzmann transport, 2 runs (18 atoms, 20 bands): 8 s (38 irreducible k-points) and 8 s (220 irreducible k-points) on 4 vCPUs (AMD EPYC).", "Together these used 54 vCPU-minutes."]}}